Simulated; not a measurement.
{"material": "amorphous SiO₂/largely crystalline HfO₂ with an oxide layer of 50% Li and 50% P", "family": "dipole layers between amorphous silica and largely crystalline hafnia", "design": {"dopant": "Li", "codopant": "P", "share": 50}, "added_cations_1e14_per_cm2": {"Li": 3.63, "P": 3.63}, "method": "Learned potentials made this structure. NEP89 quenched the two films, and PET-MAD relaxed them, and then, with every mass set to 25 u, melted the middle of the stack at 5000 K, held it at 3200 K for 4.5 ps, cooled it to 1400 K in 9 ps and then to 100 K, and relaxed it. r²SCAN at 500 eV (PAW, Γ point, dipole correction) then relaxed it for up to 12 steps, towards 0.12 eV/Å. Atoms tagged 0 stayed where the potentials put them, and those tagged 2 moved as one body. The undoped stacks' and crystalline oxides' values were calculated beforehand in the DFT code, with the same PAW files. A threshold shift is the vacuum step of a blank, which is the same stack with a layer of HfO₂, less this stack's. In trials with P alone, no chain of bonds joined the silica to the hafnia in 3 of 16 cells. The shift of such a cell is that of two separate faces with the oxide between them, and not of a bonded gate stack.", "check_against_measurements": "This method missed its check: for six elements, differences between mean shifts were 0.32 V off, where 0.25 was allowed and predicting no change gives 0.44. That supports a large change's direction, and not its size. The other quantities are unchecked. No measured shift was compared for Li. No measured shift was compared for P.", "limits": "There is no silicon channel, gate metal or fixed charge, and the layer was put at the interface by hand. The potentials have no explicit long-range electrostatics. PET-MAD's energies favour large dipoles more than r²SCAN's do, so it probably exaggerates differences between layers. The slab's free faces can set its gap. The melt's height is fixed by an assumed volume for each oxide, which the added thickness mostly repeats.", "note": "This is one small glass. Its step scatters from glass to glass by 0.6 to 1.2 V, depending on the layer, so only the mean of many is a prediction. A state's shares are as the DFT code divides it among the atoms, and another division would give other shares.", "zero_of_the_shifts": "The blank only adds HfO₂ to HfO₂, which should shift nothing, yet its vacuum step lies 0.26 ± 0.05 V from that of the stack with no layer, for an unknown cause. So the zero of these shifts is unsure by about that much, and those from the blank were mostly more negative than the measured ones.", "threshold_shift_of_all_cells_V": {"mean": -0.717, "standard_error": 0.1, "cells": 127, "mean_from_the_stack_with_no_layer": -0.445}, "r2SCAN": {"vacuum_step_hafnia_less_silica_eV": -0.624, "slab_gap_eV": 4.383, "highest_filled_state_shares": {"O": 0.95, "Si": 0.0, "Hf": 0.05, "Li": 0.0, "P": 0.0}, "lowest_empty_state_shares": {"O": 0.39, "Si": 0.0, "Hf": 0.59, "Li": 0.01, "P": 0.0}, "threshold_shift_V": -1.056, "largest_force_left_eV_per_angstrom": 0.11, "dopants": {"Li": {"effective_coordination_number": 3.06, "oxygen_bond_angstrom": 1.982, "share_of_its_oxygens_on_Si": 0.08, "share_of_its_oxygens_on_Hf": 0.92}, "P": {"effective_coordination_number": 3.97, "oxygen_bond_angstrom": 1.54, "share_of_its_oxygens_on_Si": 0.19, "share_of_its_oxygens_on_Hf": 0.81}}, "Si_O_Si_bridges": 44, "oxygens_on_one_Si": 8, "O_O_bonds": 0}, "structure_from_the_learned_potentials": {"cell_angstrom": [10.5, 10.5, 29.0], "elements": "O O Si O O Si O Si Si O O O Si O O O O O O O O O O Si O O O O O Si Si O Si Si O O O O Si O O O O Si Si O Si Si Si O O Si Si O Si O O O Si O O O Si O Si O O Si O O O Si O O Hf O O O Hf O Hf O O O O O O Hf O O Hf O O O O O Hf O Hf O Hf O Hf O Hf Hf O Hf Hf Hf O Hf O O Hf O O Hf O Hf O Hf O O O O O O O O Hf Hf O Hf O O O O Hf O Hf O O O O O O Li O P Li O Li P O O Li O P O O P O O", "tags": "10111001000001111011110001100110010111100010001010000010110100100001101012122121121112211211112112221122221222212121212211221221111211122221121211111111111111111111", "positions_angstrom": [[6.797, 8.23, 11.717], [4.267, 9.809, 8.961], [1.789, 0.873, 11.898], [10.275, 8.792, 14.091], [7.823, 4.674, 13.932], [1.011, 0.326, 6.914], [6.202, 9.382, 7.04], [9.11, 0.709, 11.886], [4.406, 6.244, 7.382], [1.91, 1.123, 5.812], [3.037, 5.492, 7.773], [6.726, 3.792, 5.353], [10.164, 8.204, 6.801], [0.931, 6.199, 10.244], [8.915, 0.443, 13.482], [2.176, 9.999, 12.686], [9.673, 4.182, 10.642], [7.624, 4.59, 7.771], [2.325, 8.747, 10.403], [8.546, 9.975, 10.989], [2.283, 2.088, 12.802], [2.582, 0.83, 10.471], [8.337, 10.475, 8.031], [10.288, 6.881, 9.342], [7.386, 8.302, 9.079], [1.685, 3.865, 9.466], [0.186, 0.938, 11.583], [5.408, 3.419, 7.634], [9.9, 5.67, 8.336], [2.559, 8.558, 12.017], [5.611, 7.751, 12.751], [10.489, 1.35, 7.619], [3.357, 1.663, 6.339], [0.782, 4.611, 10.6], [8.288, 2.269, 6.699], [1.364, 4.383, 12.067], [5.93, 2.568, 13.788], [3.604, 4.255, 13.538], [7.975, 8.464, 10.609], [9.252, 4.658, 5.849], [2.946, 2.609, 7.62], [0.332, 9.541, 6.188], [4.122, 8.232, 12.275], [2.288, 4.052, 7.948], [7.985, 3.82, 6.381], [8.599, 2.178, 9.335], [8.359, 3.245, 10.484], [4.647, 9.438, 7.42], [2.748, 10.043, 9.495], [0.233, 6.815, 6.166], [1.908, 10.267, 8.138], [6.268, 4.406, 8.624], [8.918, 1.454, 7.937], [4.84, 5.424, 6.016], [2.144, 3.647, 13.287], [10.433, 8.205, 8.415], [1.523, 7.467, 12.649], [6.888, 3.95, 10.108], [7.622, 9.087, 7.694], [9.198, 7.376, 10.518], [4.16, 0.255, 6.567], [5.475, 5.844, 8.591], [9.691, 10.195, 14.721], [4.175, 7.852, 7.173], [10.364, 5.351, 6.804], [8.543, 8.26, 6.641], [1.026, 4.237, 6.947], [0.48, 7.341, 13.876], [4.58, 10.168, 15.733], [4.233, 2.712, 5.423], [8.313, 2.18, 11.763], [5.255, 3.833, 6.038], [8.293, 6.37, 18.222], [6.802, 0.746, 23.587], [6.769, 2.463, 19.417], [6.805, 4.246, 23.597], [1.551, 0.744, 23.588], [8.145, 1.706, 18.208], [2.846, 9.487, 23.218], [1.97, 9.088, 15.848], [6.791, 5.784, 19.552], [9.572, 2.494, 21.828], [5.765, 0.88, 19.982], [8.04, 6.851, 15.332], [1.279, 3.777, 14.651], [9.243, 7.746, 23.64], [6.85, 5.993, 21.635], [5.545, 4.426, 13.893], [2.902, 1.827, 15.669], [6.847, 9.496, 21.63], [1.7, 5.901, 19.446], [0.614, 0.725, 20.053], [3.5, 9.644, 18.43], [2.677, 4.185, 19.662], [6.851, 2.502, 21.633], [10.392, 7.866, 16.812], [9.532, 4.501, 17.988], [1.599, 5.99, 21.635], [2.849, 2.49, 23.221], [6.803, 7.747, 23.589], [4.35, 7.805, 18.342], [0.916, 5.093, 17.669], [8.098, 9.493, 23.214], [4.319, 9.489, 21.828], [0.185, 0.744, 22.114], [8.099, 2.492, 23.218], [0.965, 10.182, 17.892], [8.099, 5.993, 23.22], [2.847, 5.988, 23.223], [0.184, 7.743, 22.114], [3.992, 7.74, 23.645], [1.834, 3.321, 16.474], [3.997, 4.238, 23.647], [5.454, 3.198, 17.807], [5.433, 7.74, 22.118], [3.09, 7.444, 19.816], [4.321, 5.99, 21.835], [9.572, 0.5, 17.511], [1.55, 7.74, 23.59], [0.188, 4.243, 22.118], [8.047, 4.157, 19.343], [1.657, 9.264, 19.562], [9.243, 0.74, 23.639], [9.57, 9.494, 21.822], [5.865, 7.674, 19.709], [3.991, 0.735, 23.641], [1.601, 2.5, 21.634], [4.284, 7.688, 16.159], [5.625, 4.185, 20.087], [2.599, 1.939, 18.183], [2.708, 0.239, 16.835], [5.438, 4.242, 22.122], [0.487, 7.701, 19.938], [1.298, 2.609, 19.542], [9.244, 4.764, 15.966], [4.323, 2.493, 21.834], [1.597, 9.491, 21.631], [9.246, 4.241, 23.641], [5.432, 0.74, 22.115], [8.638, 9.466, 18.463], [8.351, 8.077, 17.074], [1.554, 4.243, 23.596], [0.111, 2.645, 17.707], [9.571, 5.993, 21.831], [5.757, 4.761, 15.863], [5.818, 8.544, 14.249], [5.689, 6.19, 12.912], [4.075, 3.072, 19.324], [8.628, 9.854, 15.915], [8.698, 5.593, 14.773], [4.586, 1.461, 14.574], [0.068, 0.743, 15.585], [7.753, 2.526, 13.644], [4.975, 4.489, 17.131], [6.334, 8.676, 16.808], [0.135, 4.342, 19.942], [7.028, 9.72, 19.753], [2.17, 7.319, 17.623], [5.245, 8.775, 15.685], [5.243, 5.748, 18.049], [1.395, 6.845, 15.171], [1.364, 7.802, 16.404], [9.86, 6.135, 13.805], [3.479, 4.461, 16.849]]}, "structure_after_r2SCAN": {"cell_angstrom": [10.5, 10.5, 29.0], "elements": "O O Si O O Si O Si Si O O O Si O O O O O O O O O O Si O O O O O Si Si O Si Si O O O O Si O O O O Si Si O Si Si Si O O Si Si O Si O O O Si O O O Si O Si O O Si O O O Si O O Hf O O O Hf O Hf O O O O O O Hf O O Hf O O O O O Hf O Hf O Hf O Hf O Hf Hf O Hf Hf Hf O Hf O O Hf O O Hf O Hf O Hf O O O O O O O O Hf Hf O Hf O O O O Hf O Hf O O O O O O Li O P Li O Li P O O Li O P O O P O O", "tags": "10111001000001111011110001100110010111100010001010000010110100100001101012122121121112211211112112221122221222212121212211221221111211122221121211111111111111111111", "positions_angstrom": [[6.83, 8.241, 11.668], [4.267, 9.809, 8.961], [1.813, 0.849, 11.853], [10.282, 8.652, 13.928], [7.84, 4.596, 13.72], [1.011, 0.326, 6.914], [6.202, 9.382, 7.04], [9.149, 0.695, 11.832], [4.406, 6.244, 7.382], [1.91, 1.123, 5.812], [3.037, 5.492, 7.773], [6.726, 3.792, 5.353], [10.164, 8.204, 6.801], [0.945, 6.19, 10.214], [8.955, 0.366, 13.41], [2.171, 9.962, 12.631], [9.67, 4.19, 10.621], [7.624, 4.59, 7.771], [2.311, 8.729, 10.35], [8.578, 9.987, 10.911], [2.336, 2.066, 12.724], [2.62, 0.82, 10.442], [8.337, 10.475, 8.031], [10.288, 6.881, 9.342], [7.386, 8.302, 9.079], [1.68, 3.85, 9.452], [0.218, 0.935, 11.518], [5.408, 3.419, 7.634], [9.9, 5.67, 8.336], [2.581, 8.53, 11.956], [5.633, 7.703, 12.634], [10.489, 1.35, 7.619], [3.357, 1.663, 6.339], [0.778, 4.605, 10.575], [8.288, 2.269, 6.699], [1.372, 4.362, 12.027], [5.92, 2.499, 13.536], [3.624, 4.245, 13.452], [8.004, 8.474, 10.584], [9.252, 4.658, 5.849], [2.946, 2.609, 7.62], [0.332, 9.541, 6.188], [4.156, 8.249, 12.192], [2.288, 4.052, 7.948], [7.985, 3.82, 6.381], [8.599, 2.178, 9.335], [8.363, 3.243, 10.484], [4.647, 9.438, 7.42], [2.752, 10.034, 9.48], [0.233, 6.815, 6.166], [1.908, 10.267, 8.138], [6.268, 4.406, 8.624], [8.918, 1.454, 7.937], [4.84, 5.424, 6.016], [2.176, 3.614, 13.216], [10.433, 8.205, 8.415], [1.587, 7.392, 12.544], [6.887, 3.942, 10.105], [7.622, 9.087, 7.694], [9.215, 7.375, 10.517], [4.16, 0.255, 6.567], [5.475, 5.844, 8.591], [9.752, 10.054, 14.594], [4.175, 7.852, 7.173], [10.364, 5.351, 6.804], [8.543, 8.26, 6.641], [1.026, 4.237, 6.947], [0.51, 7.21, 13.73], [4.66, 10.04, 15.581], [4.233, 2.712, 5.423], [8.352, 2.164, 11.747], [5.255, 3.833, 6.038], [8.392, 6.203, 18.036], [6.903, 0.577, 23.379], [6.862, 2.311, 19.21], [6.906, 4.077, 23.388], [1.652, 0.575, 23.379], [8.28, 1.622, 17.997], [2.948, 9.318, 23.01], [2.06, 8.916, 15.658], [6.891, 5.623, 19.361], [9.673, 2.325, 21.62], [5.873, 0.722, 19.755], [8.105, 6.726, 15.179], [1.303, 3.684, 14.568], [9.345, 7.577, 23.431], [6.951, 5.824, 21.427], [5.585, 4.36, 13.676], [2.97, 1.694, 15.496], [6.948, 9.327, 21.422], [1.768, 5.737, 19.241], [0.654, 0.563, 19.831], [3.591, 9.476, 18.239], [2.754, 4.03, 19.432], [6.952, 2.334, 21.425], [10.469, 7.746, 16.649], [9.589, 4.294, 17.796], [1.7, 5.821, 21.427], [2.95, 2.321, 23.013], [6.904, 7.578, 23.38], [4.451, 7.65, 18.159], [0.944, 4.955, 17.468], [8.199, 9.324, 23.005], [4.42, 9.32, 21.62], [0.286, 0.575, 21.905], [8.2, 2.323, 23.009], [1.077, 10.008, 17.711], [8.2, 5.824, 23.012], [2.949, 5.819, 23.014], [0.285, 7.574, 21.906], [4.093, 7.571, 23.437], [1.938, 3.192, 16.343], [4.098, 4.069, 23.439], [5.58, 3.061, 17.571], [5.534, 7.571, 21.909], [3.185, 7.267, 19.613], [4.422, 5.822, 21.626], [9.691, 0.355, 17.375], [1.652, 7.571, 23.382], [0.289, 4.074, 21.91], [8.139, 4.005, 19.188], [1.771, 9.083, 19.366], [9.344, 0.572, 23.43], [9.671, 9.325, 21.614], [5.966, 7.518, 19.519], [4.093, 0.566, 23.432], [1.702, 2.331, 21.426], [4.372, 7.543, 15.977], [5.709, 4.021, 19.869], [2.715, 1.767, 18.018], [2.792, 0.085, 16.644], [5.539, 4.074, 21.913], [0.58, 7.536, 19.729], [1.391, 2.433, 19.354], [9.249, 4.587, 15.762], [4.425, 2.324, 21.626], [1.698, 9.322, 21.423], [9.348, 4.072, 23.433], [5.534, 0.572, 21.907], [8.728, 9.329, 18.316], [8.436, 7.935, 16.941], [1.655, 4.074, 23.387], [0.233, 2.481, 17.514], [9.672, 5.824, 21.623], [5.837, 4.641, 15.639], [5.918, 8.429, 14.13], [5.678, 6.135, 12.687], [4.161, 2.933, 19.098], [8.696, 9.714, 15.787], [8.734, 5.465, 14.598], [4.617, 1.374, 14.389], [0.187, 0.558, 15.445], [7.75, 2.443, 13.591], [5.084, 4.358, 16.921], [6.402, 8.552, 16.681], [0.221, 4.162, 19.737], [7.075, 9.554, 19.546], [2.254, 7.14, 17.425], [5.325, 8.649, 15.552], [5.361, 5.605, 17.841], [1.422, 6.681, 15.009], [1.436, 7.649, 16.23], [9.899, 6.001, 13.628], [3.587, 4.328, 16.666]]}, "run_times": ["melt and quench of 2 cells with the learned potential PET-MAD, 64 runs (164 atoms): 2,331 to 5,961 s each on 4 vCPUs (AMD EPYC, Intel Xeon).", "r²SCAN relaxation, 128 runs (164 atoms): 110 to 1,378 s each on 16 vCPUs (AMD EPYC, Intel Xeon).", "HSE06 single point, 4 runs (164 atoms): 411 to 694 s each on 16 vCPUs (AMD EPYC, Intel Xeon)."]}